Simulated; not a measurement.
{"formula": "MgCo2(PO4)2", "space_group": "P2_1/c", "property": "electronic permittivity and Born charges", "method": {"name": "HSE06 perturbation theory, with the ions held, on the structure from r²SCAN+U (U = 2.3 eV on Co), in its magnetic order", "program": "dft", "known_error": "In our tests of HSE06 on 15 magnetic insulators, beside four in which it gave no value or didn't finish, the electronic permittivity was typically 6% from the measured one, and no crystal's mean error was much over 10%, except in two compounds of Eu, whose values were 20 and 51% too high."}, "notes": ["The indices and the reflectance, at normal incidence, hold well below the gap and above the vibrations, and the polarisability is by Clausius and Mossotti's relation. A single permittivity is a mean over directions, and the single index and the reflectance follow from the mean electronic permittivity. The principal indices are listed lowest first, and the birefringence is their spread.", "Tensors have x along a and y in the plane of a and b, and a Born tensor is that of the atom at its site's listed position, with a row for each direction of the field. An element's sites are numbered in the structure's order.", "The structure's stability wasn't tested in HSE06.", "The remaining notes are on the crystal's structure and ground state.", "In our tests on oxides, the gap in r²SCAN with a U missed measured ones by 0.5 eV on average, and was about as often too wide as too narrow.", "r²SCAN+U can choose the wrong magnetic order, or give one to a crystal that really has none."], "structure": {"cell": {"a": 5.08, "b": 8.299, "c": 8.801, "beta": 120.46}, "sites": [["Mg", "2a", 0, 0, 0], ["Co", "4e", 0.0242, 0.1405, 0.6163], ["P", "4e", 0.3394, 0.6941, 0.3012], ["O", "4e", 0.1909, 0.6369, 0.7415], ["O", "4e", 0.196, 0.5791, 0.141], ["O", "4e", 0.2608, 0.6388, 0.4394], ["O", "4e", 0.3139, 0.1948, 0.1221]], "relaxed_in": "r²SCAN+U (U = 2.3 eV on Co)", "starting_structure": "a calculated one from the Materials Project"}, "values": {"electronic_permittivity": 2.69, "refractive_index": 1.64, "principal_refractive_indices": [1.614, 1.64, 1.665], "birefringence": 0.051, "reflectance_below_the_gap": 0.059, "electronic_polarisability_Å3_per_formula_unit": 13.8, "electronic_permittivity_tensor": [[2.76, 0, -0.05], [0, 2.69, 0], [-0.05, 0, 2.62]], "born_charges_e": [{"site": "Mg", "mean": 2.28, "tensor": [[2.14, 0.12, -0.02], [-0.08, 2.46, -0.16], [-0.15, 0.21, 2.24]]}, {"site": "Co", "mean": 2.11, "tensor": [[2.22, -0.02, -0.22], [-0.3, 2.23, 0.05], [-0.13, 0.12, 1.89]]}, {"site": "P", "mean": 3.55, "tensor": [[3.91, -0.28, 0.19], [-0.02, 3.2, 0.49], [0.02, 0.43, 3.54]]}, {"site": "O1", "mean": -1.63, "tensor": [[-1.61, -0.35, 0.16], [-0.42, -1.86, -0.29], [0.21, -0.22, -1.41]]}, {"site": "O2", "mean": -1.78, "tensor": [[-1.03, -0.15, -0.04], [-0.26, -1.99, -0.65], [-0.05, -0.6, -2.31]]}, {"site": "O3", "mean": -1.66, "tensor": [[-1.93, -0.02, 0.5], [-0.08, -1.47, 0.18], [0.57, 0.21, -1.58]]}, {"site": "O4", "mean": -1.74, "tensor": [[-2.62, 0.17, -0.58], [0.31, -1.35, 0.07], [-0.54, -0.01, -1.25]]}]}, "ground_state": {"method": "r²SCAN+U", "program": "dft", "energy_above_hull_meV_per_atom": 0, "magnetic_order": "antiferromagnetic"}, "run_times": {"this_property": ["HSE06 single point (52 atoms, 6 k-points, spin-polarised): 10 min on 16 vCPUs (AMD EPYC).", "HSE06 DFPT permittivity and Born charges with their ground state (52 atoms, 6 k-points, further k-points of its own for the field's response, spin-polarised): 11 min on 32 vCPUs (AMD EPYC).", "Together these used 8.4 vCPU-hours."]}}